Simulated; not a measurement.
{"material": "amorphous SiO₂/largely crystalline HfO₂ with an oxide layer of 50% Tb and 50% Zr", "family": "dipole layers between amorphous silica and largely crystalline hafnia", "design": {"dopant": "Zr", "codopant": "Tb", "share": 50}, "added_cations_1e14_per_cm2": {"Tb": 3.63, "Zr": 3.63}, "method": "Learned potentials made this structure. NEP89 quenched the two films, and PET-MAD relaxed them, and then, with every mass set to 25 u, melted the middle of the stack at 5000 K, held it at 3200 K for 4.5 ps, cooled it to 1400 K in 9 ps and then to 100 K, and relaxed it. r²SCAN in our DFT code at 500 eV (PAW, Γ point, dipole correction) then relaxed it for up to 12 steps, towards 0.12 eV/Å. Atoms tagged 0 stayed where the potentials put them, and those tagged 2 moved as one body. The undoped stacks' and crystalline oxides' values were calculated beforehand in our DFT code, with the same PAW files. A threshold shift is the vacuum step of a blank, which is the same stack with a layer of HfO₂, less this stack's. The learned potential is poor for open 4f shells, so it melted Y in place of Tb, and only the DFT relaxation tells the two apart. There Tb is trivalent, with its 4f electrons held in the core, so their levels are left out of the gap.", "check_against_measurements": "This method missed its check: for six elements, differences between mean shifts were 0.32 V off, where 0.25 was allowed and predicting no change gives 0.44. That supports a large change's direction, and not its size. The other quantities are unchecked. No measured shift was compared for Tb. No measured shift was compared for Zr.", "limits": "There is no silicon channel, gate metal or fixed charge, and the layer was put at the interface by hand. The potentials have no explicit long-range electrostatics. PET-MAD's energies favour large dipoles more than r²SCAN's do, so it probably exaggerates differences between layers. The slab's free faces can set its gap. The melt's height is fixed by an assumed volume for each oxide, which the added thickness mostly repeats.", "note": "This is one small glass. Its step scatters from glass to glass by 0.6 to 1.2 V, depending on the layer, so only the mean of many is a prediction. A state's shares are as our DFT code divides it among the atoms, and another division would give other shares.", "caution": "Some of these results are doubtful; see the notes after them.", "zero_of_the_shifts": "The blank only adds HfO₂ to HfO₂, which should shift nothing, yet its vacuum step lies 0.26 ± 0.05 V from that of the stack with no layer, for an unknown cause. So the zero of these shifts is unsure by about that much, and those from the blank were mostly more negative than the measured ones.", "threshold_shift_of_all_cells_V": {"mean": -0.348, "standard_error": 0.06, "cells": 125, "mean_from_the_stack_with_no_layer": -0.085}, "r2SCAN": {"vacuum_step_hafnia_less_silica_eV": -0.965, "slab_gap_eV": 4.256, "highest_filled_state_shares": {"Si": 0.01, "O": 0.96, "Hf": 0.01, "Zr": 0.01, "Tb": 0.01}, "lowest_empty_state_shares": {"Si": 0.0, "O": 0.4, "Hf": 0.59, "Zr": 0.01, "Tb": 0.0}, "threshold_shift_V": -0.454, "largest_force_left_eV_per_angstrom": 0.107, "dopants": {"Tb": {"effective_coordination_number": 5.63, "oxygen_bond_angstrom": 2.319, "share_of_its_oxygens_on_Si": 0.32, "share_of_its_oxygens_on_Hf": 0.53}, "Zr": {"effective_coordination_number": 5.47, "oxygen_bond_angstrom": 2.106, "share_of_its_oxygens_on_Si": 0.3, "share_of_its_oxygens_on_Hf": 0.6}}, "Si_O_Si_bridges": 43, "oxygens_on_one_Si": 10, "O_O_bonds": 0}, "structure_from_the_learned_potentials": {"cell_angstrom": [10.5, 10.5, 29.0], "elements": "Si O O Si Si Si Si O O Si Si O Si O O O O O O Si O O Si O O O O Si O Si O Si O O O O O O Si O O O Si O Si O Si Si O Si O Si Si O O Si O O O O O O O Si O Si O O O O O O O O O Hf Hf Hf O O O Hf O Hf O Hf O Hf Hf Hf O O O Hf O O Hf Hf O O Hf Hf O O O Hf O O Hf O O Hf O O O O O Hf Hf O O Hf O O Hf O O Hf Hf O O O O O O O O O O O Hf O O O Zr O O Tb O O Tb Zr O O O O O O Tb Tb O Zr Zr O O O", "tags": "0001100000110101011101100110010111110111010011111000110111100100101010101212122222122221221121121121212111221112112121221122122221112112112111221111111111111111111111", "positions_angstrom": [[0.76, 0.581, 5.841], [4.452, 4.374, 8.007], [8.65, 3.185, 6.73], [4.186, 5.211, 11.099], [10.205, 4.567, 10.438], [4.683, 7.5, 6.54], [5.706, 1.906, 5.933], [0.191, 9.733, 6.547], [2.17, 0.05, 5.188], [8.631, 1.666, 6.141], [6.07, 7.347, 10.507], [4.64, 8.076, 10.168], [9.533, 9.768, 7.69], [4.812, 1.825, 16.5], [4.379, 6.017, 5.927], [0.888, 3.49, 10.75], [1.183, 1.844, 6.766], [1.907, 7.228, 12.366], [9.135, 4.25, 11.635], [7.839, 0.547, 12.6], [5.341, 3.475, 5.669], [5.62, 10.339, 9.528], [9.236, 3.358, 13.015], [3.704, 10.429, 7.443], [3.813, 7.754, 7.896], [7.741, 6.937, 14.74], [0.238, 6.11, 10.582], [9.352, 4.511, 7.334], [2.787, 3.875, 6.03], [4.981, 3.293, 15.638], [4.206, 8.718, 5.55], [1.164, 2.277, 11.802], [10.156, 9.992, 9.159], [0.31, 2.759, 13.15], [6.288, 0.619, 12.047], [4.056, 10.197, 11.781], [7.197, 1.58, 5.39], [6.468, 8.599, 11.517], [3.62, 3.334, 9.041], [8.972, 4.06, 14.385], [8.646, 0.603, 7.383], [4.225, 3.739, 10.494], [1.56, 3.396, 6.977], [2.054, 3.38, 8.523], [3.353, 7.476, 9.397], [3.635, 4.212, 15.792], [1.007, 7.472, 11.05], [2.813, 6.368, 13.405], [1.919, 8.063, 9.804], [7.62, 7.162, 7.689], [9.89, 1.242, 5.148], [4.726, 0.668, 8.473], [5.486, 9.962, 11.132], [4.075, 7.15, 14.098], [8.622, 8.436, 7.686], [10.141, 10.148, 10.768], [7.06, 7.032, 9.253], [3.807, 1.735, 9.241], [5.649, 5.953, 11.222], [9.582, 4.357, 8.93], [0.354, 4.46, 6.698], [3.429, 5.154, 12.505], [4.675, 0.869, 5.213], [4.265, 4.461, 6.382], [0.013, 8.693, 11.383], [3.661, 10.243, 5.818], [3.295, 5.958, 9.944], [8.454, 5.859, 7.105], [5.142, 2.743, 14.104], [5.608, 1.663, 7.55], [8.291, 2.056, 12.881], [6.298, 7.531, 6.802], [10.082, 7.091, 18.34], [6.447, 1.577, 23.85], [7.566, 1.316, 16.871], [5.008, 1.576, 22.324], [6.018, 1.703, 18.234], [10.264, 5.071, 22.32], [6.121, 10.325, 22.038], [8.891, 5.07, 23.788], [3.595, 6.831, 21.845], [10.259, 1.575, 22.321], [4.645, 6.611, 18.063], [5.006, 8.577, 22.33], [3.593, 10.329, 21.842], [7.594, 10.324, 23.422], [8.853, 3.316, 21.837], [3.325, 6.832, 19.689], [7.597, 6.824, 23.423], [7.597, 3.321, 23.42], [0.043, 1.829, 16.248], [7.34, 6.603, 17.935], [3.635, 8.581, 23.802], [0.555, 5.105, 18.345], [4.73, 5.19, 20.22], [8.847, 6.826, 21.838], [3.466, 10.343, 19.634], [8.825, 10.273, 19.771], [1.195, 8.576, 23.849], [9.846, 5.219, 16.65], [2.344, 6.826, 23.427], [8.555, 3.27, 19.824], [6.13, 3.324, 22.029], [1.821, 3.394, 17.855], [7.926, 10.147, 13.945], [3.236, 3.355, 19.708], [0.88, 3.323, 22.029], [6.452, 5.072, 23.85], [0.706, 1.633, 18.299], [7.454, 8.898, 16.619], [4.965, 8.253, 16.241], [2.346, 3.323, 23.424], [4.767, 1.453, 20.106], [2.226, 8.58, 19.461], [0.873, 6.825, 22.036], [2.471, 8.616, 16.2], [0.871, 10.327, 22.036], [8.648, 6.93, 19.754], [2.342, 10.327, 23.426], [8.887, 8.576, 23.793], [2.217, 1.595, 19.794], [6.027, 8.362, 18.008], [3.637, 1.576, 23.799], [3.602, 3.322, 21.841], [6.022, 5.026, 18.589], [6.122, 6.826, 22.039], [1.2, 5.073, 23.85], [10.258, 8.576, 22.322], [5.013, 5.073, 22.326], [9.97, 5.115, 20.12], [9.843, 3.278, 18.319], [9.894, 8.588, 20.327], [8.843, 10.326, 21.836], [7.239, 3.421, 18.321], [4.728, 8.509, 20.06], [6.447, 8.575, 23.852], [10.085, 10.282, 18.136], [7.498, 8.73, 19.448], [1.194, 1.579, 23.851], [7.508, 1.356, 19.708], [1.052, 8.617, 17.677], [2.174, 5.109, 19.824], [3.64, 5.074, 23.794], [8.887, 1.57, 23.795], [3.752, 10.4, 16.144], [2.0, 5.864, 14.713], [8.671, 10.483, 11.329], [6.27, 8.458, 14.441], [4.843, 10.224, 14.489], [2.011, 6.579, 17.697], [8.989, 10.456, 15.978], [8.812, 7.019, 16.305], [4.749, 3.403, 18.449], [10.04, 1.553, 20.161], [7.453, 5.16, 20.045], [2.654, 2.186, 12.32], [6.225, 4.174, 16.226], [0.623, 0.856, 11.223], [1.678, 3.166, 15.295], [8.465, 3.382, 16.351], [4.951, 10.249, 18.058], [4.148, 1.211, 13.248], [3.426, 6.766, 16.107], [2.214, 0.104, 17.787], [2.752, 1.24, 14.912], [10.177, 8.515, 16.103]]}, "structure_after_r2SCAN": {"cell_angstrom": [10.5, 10.5, 29.0], "elements": "Si O O Si Si Si Si O O Si Si O Si O O O O O O Si O O Si O O O O Si O Si O Si O O O O O O Si O O O Si O Si O Si Si O Si O Si Si O O Si O O O O O O O Si O Si O O O O O O O O O Hf Hf Hf O O O Hf O Hf O Hf O Hf Hf Hf O O O Hf O O Hf Hf O O Hf Hf O O O Hf O O Hf O O Hf O O O O O Hf Hf O O Hf O O Hf O O Hf Hf O O O O O O O O O O O Hf O O O Zr O O Tb O O Tb Zr O O O O O O Tb Tb O Zr Zr O O O", "tags": "0001100000110101011101100110010111110111010011111000110111100100101010101212122222122221221121121121212111221112112121221122122221112112112111221111111111111111111111", "positions_angstrom": [[0.76, 0.581, 5.841], [4.452, 4.374, 8.007], [8.65, 3.185, 6.73], [4.156, 5.225, 11.079], [10.169, 4.653, 10.417], [4.683, 7.5, 6.54], [5.706, 1.906, 5.933], [0.191, 9.733, 6.547], [2.17, 0.05, 5.188], [8.631, 1.666, 6.141], [6.029, 7.365, 10.496], [4.584, 8.086, 10.185], [9.533, 9.768, 7.69], [4.732, 1.91, 16.36], [4.379, 6.017, 5.927], [0.882, 3.624, 10.739], [1.183, 1.844, 6.766], [1.918, 7.31, 12.257], [9.067, 4.312, 11.561], [7.765, 0.608, 12.487], [5.341, 3.475, 5.669], [5.623, 10.303, 9.484], [9.146, 3.425, 12.93], [3.704, 10.429, 7.443], [3.813, 7.754, 7.896], [7.668, 6.988, 14.599], [0.145, 6.211, 10.546], [9.352, 4.511, 7.334], [2.787, 3.875, 6.03], [4.894, 3.373, 15.496], [4.206, 8.718, 5.55], [1.099, 2.368, 11.747], [10.17, 10.005, 9.137], [0.216, 2.822, 13.082], [6.218, 0.67, 11.945], [3.987, 10.229, 11.701], [7.197, 1.58, 5.39], [6.41, 8.617, 11.519], [3.621, 3.335, 9.039], [8.856, 4.153, 14.273], [8.646, 0.603, 7.383], [4.222, 3.75, 10.488], [1.56, 3.396, 6.977], [2.054, 3.38, 8.523], [3.314, 7.484, 9.38], [3.542, 4.27, 15.64], [0.96, 7.552, 10.991], [2.785, 6.453, 13.318], [1.863, 8.077, 9.713], [7.62, 7.162, 7.689], [9.89, 1.242, 5.148], [4.726, 0.668, 8.473], [5.425, 9.972, 11.085], [4.047, 7.238, 13.987], [8.622, 8.436, 7.686], [10.103, 10.219, 10.73], [7.035, 7.06, 9.25], [3.816, 1.737, 9.246], [5.619, 5.964, 11.198], [9.582, 4.357, 8.93], [0.354, 4.46, 6.698], [3.381, 5.192, 12.476], [4.675, 0.869, 5.213], [4.265, 4.461, 6.382], [0.009, 8.793, 11.382], [3.661, 10.243, 5.818], [3.263, 5.966, 9.92], [8.454, 5.859, 7.105], [5.09, 2.815, 13.965], [5.608, 1.663, 7.55], [8.211, 2.116, 12.778], [6.298, 7.531, 6.802], [9.971, 7.186, 18.204], [6.294, 1.676, 23.699], [7.462, 1.381, 16.783], [4.856, 1.674, 22.173], [5.887, 1.794, 18.111], [10.111, 5.17, 22.169], [5.968, 10.423, 21.886], [8.739, 5.168, 23.637], [3.442, 6.93, 21.694], [10.106, 1.674, 22.17], [4.531, 6.709, 17.919], [4.854, 8.676, 22.179], [3.44, 10.428, 21.691], [7.441, 10.423, 23.271], [8.7, 3.414, 21.686], [3.193, 6.926, 19.546], [7.444, 6.922, 23.272], [7.445, 3.419, 23.269], [-0.083, 1.904, 16.129], [7.221, 6.688, 17.797], [3.483, 8.68, 23.651], [0.435, 5.203, 18.209], [4.59, 5.29, 20.068], [8.694, 6.924, 21.687], [3.332, 10.432, 19.494], [8.689, 10.368, 19.627], [1.042, 8.675, 23.698], [9.744, 5.311, 16.519], [2.191, 6.924, 23.276], [8.424, 3.36, 19.68], [5.977, 3.422, 21.878], [1.703, 3.475, 17.708], [7.844, 10.198, 13.814], [3.105, 3.449, 19.556], [0.728, 3.422, 21.878], [6.3, 5.17, 23.699], [0.582, 1.712, 18.175], [7.359, 8.957, 16.466], [4.861, 8.362, 16.111], [2.193, 3.422, 23.272], [4.624, 1.554, 19.96], [2.098, 8.68, 19.33], [0.72, 6.924, 21.885], [2.377, 8.718, 16.082], [0.718, 10.425, 21.885], [8.523, 7.026, 19.604], [2.189, 10.425, 23.275], [8.735, 8.674, 23.642], [2.083, 1.689, 19.662], [5.914, 8.445, 17.863], [3.484, 1.675, 23.648], [3.449, 3.421, 21.69], [5.897, 5.117, 18.452], [5.969, 6.925, 21.888], [1.048, 5.172, 23.698], [10.105, 8.675, 22.171], [4.86, 5.172, 22.175], [9.835, 5.215, 19.969], [9.726, 3.37, 18.188], [9.753, 8.686, 20.176], [8.691, 10.425, 21.684], [7.104, 3.506, 18.199], [4.593, 8.6, 19.915], [6.295, 8.673, 23.702], [9.975, 10.359, 18.002], [7.376, 8.832, 19.285], [1.042, 1.678, 23.7], [7.376, 1.45, 19.582], [0.931, 8.714, 17.538], [2.039, 5.201, 19.682], [3.488, 5.173, 23.644], [8.734, 1.669, 23.644], [3.666, 10.476, 16.028], [1.938, 6.013, 14.621], [8.609, 10.539, 11.227], [6.183, 8.508, 14.291], [4.78, 10.32, 14.388], [1.905, 6.682, 17.576], [8.878, 10.532, 15.842], [8.711, 7.108, 16.169], [4.62, 3.497, 18.307], [9.908, 1.641, 20.011], [7.318, 5.254, 19.906], [2.587, 2.264, 12.243], [6.133, 4.252, 16.088], [0.542, 0.966, 11.153], [1.578, 3.222, 15.203], [8.365, 3.456, 16.243], [4.838, 10.337, 17.929], [4.086, 1.28, 13.152], [3.326, 6.89, 16.005], [2.104, 0.202, 17.651], [2.68, 1.304, 14.793], [10.092, 8.59, 15.96]]}, "notes_on_the_results": {"known_limit": "Where our DFT code holds a lanthanide's 4f shell in the core, it uses pslibrary's PAW files with an added f projector. That projector was set by agreement with VASP, so a repeat in VASP isn't wholly independent. "}, "run_times": ["melt and quench of 2 cells with the learned potential PET-MAD, 64 runs (166 atoms): 2,493 to 5,575 s each on 4 vCPUs (AMD EPYC, Intel Xeon).", "r²SCAN relaxation in our DFT code, 127 runs (166 atoms): 112 to 939 s each on 16 vCPUs (AMD EPYC, Intel Xeon).", "HSE06 single point in our DFT code, 4 runs (166 atoms): 434 to 899 s each on 16 vCPUs (AMD EPYC, Intel Xeon)."]}